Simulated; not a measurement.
{"film": "amorphous In–Ga oxide (In:Ga = 1:1)", "defect": "a proton", "series": "Protons in whole cells of amorphous In–Ga–Zn oxides, from film to film", "method": "Plane-wave PAW DFT in our DFT code, at the one k-point (¼, ¼, ¼) and at the film's own fixed lattice. r²SCAN found the structures, with the middle of a smooth cutoff at 330 eV in the searches and then at 540 eV. HSE06, DD-PBE0 and HISS are single points at those structures, at 510 eV. DD-PBE0 has 1/ε∞ = 0.275 of exact exchange, by the film's calculated ε∞, and HISS is a double range-separated hybrid. An even number of electrons was relaxed without spin, and then tested for a lower magnetic state in r²SCAN, but not in the hybrids. \"HSE06, relaxed\" has each structure converged again in HSE06. The search alone was at the k-point (½, ½, ½). A site is named by the metals about its O in the perfect film. The proton was relaxed from three starts on every O, and from more on the lower ones, with no anneal of the film. The hydride was relaxed in holes throughout the cell, and again about the lowest. A minimum or a hop wasn't kept if its atoms that move over 0.5 Å are 20 or more, and form a chain across the cell, and so join their own images. A glass can relax for good when it's disturbed. So at low or limiting minima the defect was undone and the film relaxed, and any gain of over 0.05 eV was added back there, and at each minimum that is nearer to that film than to the first. That test can miss a gain, so a low site may still owe some of its depth to one. It can also find a gain that a form hadn't taken, which puts that form too high. H⁻ was also searched at a few single sites of the same cell, at (¼, ¼, ¼) and with its hops. The lowest of those forms count too where, after tests for a chain and for a gain, they lie clearly under the others in r²SCAN or in a hybrid's single point. At −1, H was also searched throughout the cell as a hydroxyl beside two electrons that metals trap, mostly by drawing two metals together as the O between them made way. That search was at (¼, ¼, ¼), and passed over any form whose undoing left the glass itself lower. Each such form has its own correction for images. It had no hops, so how fast it arises is unknown. Hops between those minima were then tried in rounds, the likeliest to carry the flow first, by nudged elastic bands or from guessed saddles, and each saddle was converged and relaxed down both sides. It gets the lesser of their gains, and lies no lower than either. A converged elastic band also joins its own ends, at its top, and a low one that failed to was run longer, with twice the images. A band can step over a narrow saddle or a gain, or pass through a minimum or a hop that spans the cell, and so may join its ends too low. The search paired only minima whose O lie within 3.5 Å in the perfect film, and tried at most two hops between two O. But the film can shift two O together, so a last stage also allowed pairs whose O lie further apart, and any hop that was guessed to be low. It tried those that were likely to lower the way across, in up to six rounds. The long-range barrier is the top of the lowest way that was found from a site to its own periodic image, over the cell's lowest site, without the zero-point energy. The diffusivity D is that of one defect in equilibrium on the whole periodic network, as the mean of three axes. The search aims at the lowest way in any direction, so D is often that of one channel, which repeats from cell to cell. Rates are from harmonic transition-state theory with quantum modes and no thermal expansion, times Skodje and Truhlar's tunnelling factor for a parabolic barrier. A prefactor is one saddle's rate divided by exp(−barrier/kT), so it includes the zero-point energy, which the barrier leaves out. Every method's rate has r²SCAN's prefactor, in which any other mode within 15 cm⁻¹ of zero counts as 15. The modes are the whole cell's, at the search's settings. A site's share of the time includes its vibrations' free energy, and a rate from the lowest site counts only for that site's share. Only the sites and saddles that matter most were converged at 540 eV, and have their own hybrids and modes. The rest keep the search's energies, moved as those moved on average, though a hybrid can reorder them by a few tenths of an eV. A linear fit of ours, of the hybrids' energies to interatomic distances, then picked any further minima of charge +1 that a hybrid might put under the lowest, and up to three of those were converged too. One was passed over if it lay in another relaxed film, or if its own or a neighbour's undoing showed a gain in r²SCAN, or by that fit one of over half its depth in a hybrid. No value is the fit's. It also picked saddles to converge, where their assumed heights made a hybrid's way across seem too low or too high. A step's free energy is never taken as lower than that of either end. Where unconverged minima more than halved D in that way, the weightiest were converged too. A missed hop would make D too low, and a missed deeper site too high. A real film also has rarer and deeper sites than one cell, and other defects that trap, so fewer defects should move more slowly there. A formation energy has the Fermi level at the same method's conduction edge, with the atoms at rest, counts O from ½O₂ and H from ½H₂, and has Kumagai and Oba's correction for a charge's images, as the mean over the cell's converged structures at that charge. The level is the Fermi level at which the lowest forms that were found at the two charges tie, wherever they lie in the cell. It's counted from that edge, so one in the gap is negative. D at the edge is for the Fermi level at the conduction edge, if the proton freely becomes the cell's lowest hydride or, where that was searched, its lowest hydroxyl beside two trapped electrons, which are assumed not to move. It counts H's own three modes in each. A hydride can in fact hop, which may raise it by several decades where the (+1/−1) level is in the gap, while a lower form at −1 would lower it. In, Ga and Zn count as bonded to O within 2.65, 2.35 and 2.5 Å, and to H within 2.45, 2.2 and 2.25. A bond to O is broken or made if it passes that by 0.15 Å on both sides.", "film's_making": "The film is modelled by 8 cubic, periodic and stoichiometric cells of 180 atoms, with no surface and no hydrogen of their own. A learned potential cooled each from a melt, at 10 K/ps from 1,900 to 700 K, at no pressure. r²SCAN relaxed the cells to zero pressure, though a cube keeps a shear stress of about 1 GPa, and aged them: it put a vacancy (neutral, and +2) or a proton at each O, or a hydride beside each metal atom, relaxed, undid that and relaxed again, and kept any form that was over 0.04 eV lower with no O–O or metal–metal bond. A wider search can still find lower ones. A sputtered or ALD film isn't made so, and its structure may differ.", "known_errors": "In six cells of different compositions, r²SCAN's search went on with more starts at every O and about 70% more hops, but within its limits on which minima it pairs. That moved the barrier by at most 0.04 eV (3%), and D at 300 °C by at most 0.4 of a decade. An anneal by a learned potential, of 32 ps at up to 900 K, then led to a deeper site in two, by 0.12 and 0.18 eV (9 and 15% of the barrier, and about a decade in D), or in all six, by up to 0.5, if changes that span the cell count. In 14 cells the lowest site and the two weightiest saddles were converged again in a cell eight times as large, in r²SCAN at the lower cutoff and with no new search. The heights of 27 saddles moved by 0.12 eV (root mean square; 9% of the mean barrier), and by up to 0.3, while 1 didn't converge. None of those cells was of lowered density. Some of a site's depth in a hybrid may be a gain of the film's that r²SCAN lacks. The remaining tests were of single hops in such films. At the full cutoff and with opposite finite differences, 12 hops' r²SCAN prefactors moved by 0.08 of a decade (root mean square; 20%), but the harmonic approximation itself wasn't tested. At the same structures, 31 r²SCAN barriers differed in VASP by 0.05 eV (root mean square; 6%). Against the RPA at the same structures, 36 barriers of defects with H were on average 12% lower in r²SCAN, and 7 to 8% in HSE06 and DD-PBE0, while HISS's scattered by 12%. For 24 of bare vacancies, the root mean square difference was 5% in HSE06 and DD-PBE0, 10% in r²SCAN and 14% in HISS.", "lab_check": "For H⁺ in crystalline In₂O₃, HSE06's diffusivity at 450 °C was 6 times the measured one, within our bar of 30 times, but its activation energy was 44% (0.21 eV) too high, which misses our bar of 25%. In amorphous InGaZnO₄, HSE06's diffusivity (a geometric mean of eight cells) was off from four measured ones by a factor of 12 (from the logarithms' root mean square), within the bar of 30, being about 12 times too low at 100 °C and 19 times too high at 400. Its activation energy was 54% (0.44 eV) over the slope through those four, which misses the bar of 25%, and the other methods' were 46 to 68% over. The search was widened after the first comparison, in which HSE06 had a factor of 14 and 61%. The four are from one study, by way of a later paper's figure, of films rich in H whose ratio we took to be 1:1:1, and don't lie on one line: deuterium's slope up to 200 °C is 0.89 eV, and H's from 300 °C is 1.29. In crystalline ZnO, where we set no bar as measured slopes disagree, HSE06's diffusivity at 300 °C was about 85 times two measured ones, which traps may lower. Models of films' anneals and transistors' drift that were built on like calculations have missed their tests against measurements.", "cell": {"name": "cell 3", "atoms": "In36 Ga36 O108", "side_Å": 13.2, "film's_density_g/cm³": 6.02, "defects_per_cm³": "4e+20"}, "search": "480 relaxations and 407 tried hops (47 of them in the last stage) gave 329 minima and 310 saddles that were kept. Of those, 6 sites and 12 tops were converged at 540 eV and kept, which in r²SCAN at 300 °C have 99% of the defect's time and 63% of the resistance. The main ones are given.", "lowest_sites": [{"site": "O 72 (In2Ga)", "hydrogen": [{"nearest_O_Å": 0.989, "next_O_Å": 1.77, "between_those_O_Å": 2.68, "nearest_O's_metals": "Ga at 1.85 Å (4 O), In at 2.14 Å (6 O)", "Bader_charge_e": 0.63}], "film's_change": {"furthest_move": "O by 1.37 Å", "move_over_0.5_Å": "5 O and 5 In", "bonds_broken": "6 In–O and 2 Ga–O", "bonds_made": "8 In–O and 1 Ga–O"}, "over_the_lowest_eV": {"r²SCAN": 0.0, "HSE06": 0.0, "DD-PBE0": 0.0, "HISS": 0.03, "HSE06, relaxed": 0.0}, "share_of_the_defect's_time_in_r²SCAN": {"100 °C": "71%", "400 °C": "32%"}}, {"site": "O 72 (In2Ga)", "hydrogen": [{"nearest_O_Å": 0.989, "next_O_Å": 1.78, "between_those_O_Å": 2.73, "nearest_O's_metals": "Ga at 1.91 Å (5 O), In at 2.15 Å (5 O)", "Bader_charge_e": 0.62}], "film's_change": {"furthest_move": "O by 0.49 Å", "bonds_broken": "1 In–O", "bonds_made": "1 In–O and 1 Ga–O"}, "over_the_lowest_eV": {"r²SCAN": 0.08, "HSE06": 0.12, "DD-PBE0": 0.12, "HISS": 0.18, "HSE06, relaxed": 0.12}, "share_of_the_defect's_time_in_r²SCAN": {"100 °C": "11%", "400 °C": "16%"}}, {"site": "O 72 (In2Ga)", "hydrogen": [{"nearest_O_Å": 0.987, "next_O_Å": 1.81, "between_those_O_Å": 2.74, "nearest_O's_metals": "Ga at 1.90 Å (5 O), In at 2.16 Å (5 O)", "Bader_charge_e": 0.62}], "film's_change": {"furthest_move": "In by 0.74 Å", "move_over_0.5_Å": "1 In and 1 O", "bonds_broken": "3 In–O", "bonds_made": "2 In–O and 1 Ga–O"}, "over_the_lowest_eV": {"r²SCAN": 0.12, "HSE06": 0.14, "DD-PBE0": 0.13, "HISS": 0.17, "HSE06, relaxed": 0.13}, "share_of_the_defect's_time_in_r²SCAN": {"100 °C": "12%", "400 °C": "30%"}}, {"site": "O 164 (In2Ga)", "hydrogen": [{"nearest_O_Å": 0.988, "next_O_Å": 1.72, "between_those_O_Å": 2.65, "nearest_O's_metals": "In at 2.15 Å (6 O), Ga at 2.27 Å (5 O), In at 2.39 Å (6 O)", "Bader_charge_e": 0.61}], "film's_change": {"furthest_move": "In by 1.50 Å", "move_over_0.5_Å": "5 In, 2 Ga and 3 O", "bonds_broken": "9 In–O and 1 Ga–O", "bonds_made": "7 In–O and 3 Ga–O"}, "over_the_lowest_eV": {"r²SCAN": 0.13, "HSE06": 0.03, "DD-PBE0": 0.01, "HISS": 0.0, "HSE06, relaxed": 0.03}, "share_of_the_defect's_time_in_r²SCAN": {"100 °C": "0%", "400 °C": "1%"}}], "lowest_way_across_in_r²SCAN": {"steps": 12, "sites": "O 142 (InGa2), O 157 (In3Ga), O 155 (In2Ga), O 175 (InGa2), O 133 (In2Ga), O 78 (In2Ga), O 95 (In2Ga), O 142 (InGa2)"}, "limiting_steps": [{"step": "the proton moves to another O", "top": "a saddle", "sites": ["In2Ga", "In3Ga"], "H_moves_Å": 3.1, "film's_change": {"furthest_move": "O by 0.44 Å", "bonds_broken": "1 Ga–O", "bonds_made": "1 Ga–O"}, "hydrogen": [{"nearest_O_Å": 1.194, "next_O_Å": 1.26, "between_those_O_Å": 2.41, "nearest_O's_metals": "Ga at 1.87 Å (4 O), In at 2.22 Å (6 O), In at 2.39 Å (6 O)", "Bader_charge_e": 0.59}], "atoms_within_3.5_Å_of_the_moving_H_xyz": "H 0.00 0.00 0.00; O -0.21 -1.17 0.02; O 0.55 1.08 -0.33; In 1.32 -0.33 -1.62; Ga -2.08 -1.11 0.06; In 0.90 1.46 1.65; O -2.41 0.54 -0.69; O -1.30 1.46 1.89; O 1.37 -0.39 2.41; In 1.37 -2.14 1.25; O 2.84 -1.17 -0.14; O -0.11 0.59 -3.13; Ga -2.53 2.03 0.57; O -2.48 -1.32 1.88; O 0.68 -2.15 -2.56; In -1.80 1.74 -2.39", "imaginary_wavenumber_cm⁻¹": 870, "over_the_lowest_site_eV": {"r²SCAN": 1.56, "HSE06": 1.6, "DD-PBE0": 1.6, "HISS": 1.63, "HSE06, relaxed": 1.59}, "prefactor_from_r²SCAN's_lowest_site_THz": {"100 °C": 1100.0, "200 °C": 530.0, "300 °C": 330.0, "400 °C": 240.0}, "share_of_the_network's_resistance_in_r²SCAN": {"100 °C": "32%", "400 °C": "14%"}}, {"step": "the proton moves to another O", "top": "a saddle", "sites": ["In2Ga", "InGa2"], "H_moves_Å": 1.9, "film's_change": {"furthest_move": "O by 0.43 Å", "bonds_broken": "1 Ga–O"}, "hydrogen": [{"nearest_O_Å": 1.14, "next_O_Å": 1.33, "between_those_O_Å": 2.43, "nearest_O's_metals": "Ga at 1.88 Å (4 O), In at 2.25 Å (5 O), In at 2.34 Å (6 O)", "Bader_charge_e": 0.6}], "atoms_within_3.5_Å_of_the_moving_H_xyz": "H 0.00 0.00 0.00; O 0.34 0.37 -1.02; O -0.19 0.03 1.32; Ga 1.98 0.75 -0.19; In -1.54 1.59 -0.76; O -2.51 -0.03 -0.07; Ga 0.81 -1.51 1.89; Ga -2.08 -0.83 1.54; O 2.42 -0.57 1.19; O -0.66 2.90 0.66; In 0.62 1.93 2.29; O 2.16 2.21 0.82; O 1.14 -2.92 0.71; O -0.95 -2.23 2.20; In 1.42 -0.27 -3.00; O 3.10 0.05 -1.43; O 1.79 -2.27 -1.86; O -1.46 -2.32 -2.17", "imaginary_wavenumber_cm⁻¹": 743, "over_the_lowest_site_eV": {"r²SCAN": 1.54, "HSE06": 1.62, "DD-PBE0": 1.63, "HISS": 1.71, "HSE06, relaxed": 1.6}, "prefactor_from_r²SCAN's_lowest_site_THz": {"100 °C": 1400.0, "200 °C": 670.0, "300 °C": 430.0, "400 °C": 320.0}, "share_of_the_network's_resistance_in_r²SCAN": {"100 °C": "23%", "400 °C": "11%"}, "sets_the_barrier_in": ["r²SCAN"]}, {"step": "the proton moves to another O", "top": "a saddle", "sites": ["In2Ga", "In2Ga"], "H_moves_Å": 0.88, "film's_change": {"furthest_move": "O by 0.84 Å", "move_over_0.5_Å": "1 O, 1 Ga and 1 In", "bonds_broken": "2 In–O and 1 Ga–O", "bonds_made": "2 In–O"}, "hydrogen": [{"nearest_O_Å": 1.065, "next_O_Å": 1.46, "between_those_O_Å": 2.41, "nearest_O's_metals": "Ga at 1.90 Å (5 O), In at 2.20 Å (6 O), In at 2.24 Å (5 O)", "Bader_charge_e": 0.62}], "atoms_within_3.5_Å_of_the_moving_H_xyz": "H 0.00 0.00 0.00; O 0.68 0.51 0.63; O -1.41 -0.17 -0.36; In -1.34 1.38 1.05; Ga 2.33 1.03 -0.16; O -0.53 -1.74 1.88; Ga -1.40 -0.87 -2.09; Ga -1.12 -2.44 0.25; In 1.48 -0.72 2.27; O -0.46 -2.35 -1.48; O 2.51 -0.49 -1.35; O -0.76 0.50 -3.08", "imaginary_wavenumber_cm⁻¹": 142, "over_the_lowest_site_eV": {"r²SCAN": 1.46, "HSE06": 1.47, "DD-PBE0": 1.48, "HISS": 1.57}, "prefactor_from_r²SCAN's_lowest_site_THz": {"100 °C": 360.0, "200 °C": 250.0, "300 °C": 200.0, "400 °C": 170.0}, "share_of_the_network's_resistance_in_r²SCAN": {"100 °C": "7%", "400 °C": "9%"}, "notes": ["Here, a run in relaxed HSE06 failed."]}, {"step": "the proton moves to another O", "top": "a saddle", "sites": ["In2Ga", "InGa2"], "H_moves_Å": 2.92, "film's_change": {"furthest_move": "O by 0.24 Å"}, "hydrogen": [{"nearest_O_Å": 1.173, "next_O_Å": 1.22, "between_those_O_Å": 2.32, "nearest_O's_metals": "Ga at 1.98 Å (6 O), Ga at 2.05 Å (5 O), In at 2.17 Å (6 O)", "Bader_charge_e": 0.63}], "atoms_within_3.5_Å_of_the_moving_H_xyz": "H 0.00 0.00 0.00; O 0.62 0.65 -0.76; O -0.15 -0.54 1.09; Ga 1.36 0.87 1.15; O -1.47 -1.31 -1.40; In -0.15 -2.44 0.26; O -0.10 2.00 1.44; In -0.51 0.29 -2.57; Ga -0.68 2.56 -0.28; O -1.84 1.54 -1.30; O 1.25 -2.17 -1.31; Ga 2.12 1.70 -1.51; O 2.02 -0.07 2.57; In -0.74 -0.80 3.09; In -3.20 -0.15 -0.76; O 2.61 2.08 0.43; O 3.25 0.10 -1.11", "imaginary_wavenumber_cm⁻¹": 777, "over_the_lowest_site_eV": {"r²SCAN": 1.48, "HSE06": 1.5, "DD-PBE0": 1.5, "HISS": 1.52, "HSE06, relaxed": 1.48}, "prefactor_from_r²SCAN's_lowest_site_THz": {"100 °C": 1900.0, "200 °C": 810.0, "300 °C": 490.0, "400 °C": 350.0}, "share_of_the_network's_resistance_in_r²SCAN": {"100 °C": "2%", "400 °C": "3%"}, "sets_the_barrier_in": ["HISS"]}, {"step": "the proton turns on its O", "top": "a saddle", "sites": ["InGa2"], "H_moves_Å": 2.67, "film's_change": {"furthest_move": "O by 0.71 Å", "move_over_0.5_Å": "1 O", "bonds_broken": "1 In–O and 1 Ga–O", "bonds_made": "1 In–O and 1 Ga–O"}, "hydrogen": [{"nearest_O_Å": 0.974, "next_O_Å": 2.03, "between_those_O_Å": 2.86, "nearest_O's_metals": "Ga at 1.91 Å (4 O), In at 2.35 Å (6 O)", "Bader_charge_e": 0.55}], "atoms_within_3.5_Å_of_the_moving_H_xyz": "H 0.00 0.00 0.00; O -0.85 0.15 0.45; O 1.09 0.57 -1.61; Ga -0.55 -1.27 1.69; In -0.61 1.88 -1.13; O 1.28 -1.10 1.77; In 2.53 -0.50 0.05; O 2.34 1.30 0.98; O 1.64 -2.25 -0.82; O -1.12 -2.82 0.85; In 0.42 -0.86 -3.03; O -1.34 0.70 -2.83; Ga -0.22 -3.16 -0.75; O -1.17 3.08 0.54; Ga -1.36 2.22 2.11; O -0.73 -2.37 -2.33; O -0.23 1.23 3.17", "imaginary_wavenumber_cm⁻¹": 202, "over_the_lowest_site_eV": {"r²SCAN": 1.55, "HSE06": 1.54, "DD-PBE0": 1.52, "HISS": 1.52, "HSE06, relaxed": 1.51}, "prefactor_from_r²SCAN's_lowest_site_THz": {"100 °C": 43.0, "200 °C": 49.0, "300 °C": 54.0, "400 °C": 57.0}, "share_of_the_network's_resistance_in_r²SCAN": {"100 °C": "1%", "400 °C": "3%"}, "sets_the_barrier_in": ["HSE06", "DD-PBE0", "HSE06, relaxed"]}], "long-range_barrier_eV": {"r²SCAN": 1.54, "HSE06": 1.54, "DD-PBE0": 1.52, "HISS": 1.52, "HSE06, relaxed": 1.51}, "its_range_across_methods": {"eV": 0.03, "percent_of_their_mean": 2}, "that_barrier_plus_the_lowest_site's_formation_energy_eV": {"r²SCAN": 0.24, "HSE06": 0.41, "DD-PBE0": 0.8, "HISS": 0.78, "HSE06, relaxed": 0.44}, "level_(+1/−1)_between_the_lowest_forms,_with_H⁻_alone_at_−1,_from_the_conduction_edge_eV": {"r²SCAN": 1.13, "HSE06": 1.02, "DD-PBE0": 0.62, "HISS": 0.69, "HSE06, relaxed": 0.97}, "that_level_with_the_lower_of_H⁻_and_a_hydroxyl_beside_two_trapped_electrons_eV": {"r²SCAN": 0.81, "HSE06": 0.69, "DD-PBE0": 0.31, "HISS": 0.49, "HSE06, relaxed": 0.63}, "methods_agree_on_that_one's_sign": true, "diffusivity": {"100 °C": {"log10_of_D_in_cm²/s": {"r²SCAN": -19.8, "HSE06": -20.2, "DD-PBE0": -20.2, "HISS": -20.0, "HSE06, relaxed": -20.0}, "range_in_decades": 0.4, "log10_of_D_at_the_edge": "the same", "proton's_over_deuteron's_in_r²SCAN": 2.9}, "200 °C": {"log10_of_D_in_cm²/s": {"r²SCAN": -15.8, "HSE06": -16.0, "DD-PBE0": -16.0, "HISS": -15.9, "HSE06, relaxed": -15.9}, "range_in_decades": 0.3, "log10_of_D_at_the_edge": "the same", "proton's_over_deuteron's_in_r²SCAN": 2.1}, "300 °C": {"log10_of_D_in_cm²/s": {"r²SCAN": -13.2, "HSE06": -13.4, "DD-PBE0": -13.4, "HISS": -13.3, "HSE06, relaxed": -13.2}, "range_in_decades": 0.2, "log10_of_D_at_the_edge": "the same", "proton's_over_deuteron's_in_r²SCAN": 1.8}, "400 °C": {"log10_of_D_in_cm²/s": {"r²SCAN": -11.3, "HSE06": -11.5, "DD-PBE0": -11.5, "HISS": -11.4, "HSE06, relaxed": -11.4}, "range_in_decades": 0.2, "log10_of_D_at_the_edge": "the same", "proton's_over_deuteron's_in_r²SCAN": 1.6}}, "Arrhenius_fit_of_D": {"activation_energy_eV": {"r²SCAN": 1.4, "HSE06": 1.44, "DD-PBE0": 1.44, "HISS": 1.42, "HSE06, relaxed": 1.43}, "log10_of_D0_in_cm²/s": {"r²SCAN": -0.9, "HSE06": -0.7, "DD-PBE0": -0.7, "HISS": -0.8, "HSE06, relaxed": -0.7}}, "notes": ["The defect was undone at 48 minima of charge +1, and the film gained under 0.05 eV at each.", "The last stage ended with some hops still worth trying.", "At 2 of the converged sites and tops the run in relaxed HSE06 failed or moved away, so the HSE06 single point stands in, plus the others' mean change on relaxing."], "run_times": ["rough r²SCAN relaxations of a search, in our DFT code, 48 runs (180 atoms): 40 to 270 s each on 4 vCPUs (AMD EPYC, Intel Xeon).", "rough r²SCAN searches for saddles, from guesses or nudged elastic bands, with their descents, in our DFT code, 120 runs (181 atoms): 728 to 4,670 s each on 4 vCPUs (AMD EPYC, Intel Xeon).", "rough r²SCAN searches for saddles, from guesses or nudged elastic bands, with their descents, in our DFT code, 47 runs (181 atoms): 91 to 1,173 s each on 8 vCPUs (AMD EPYC, Intel Xeon).", "rough r²SCAN nudged elastic bands with twice the images, and their saddles and descents, in our DFT code, 2 runs (181 atoms): 717 to 1,669 s each on 8 vCPUs (AMD EPYC, Intel Xeon).", "rough r²SCAN relaxations of a search, in our DFT code, 6 runs (180 atoms): 28 to 183 s each on 8 vCPUs (AMD EPYC, Intel Xeon).", "r²SCAN relaxation and single point, in our DFT code, 4 runs (181 atoms): 13 to 19 s each on one H200.", "single points in HSE06, DD-PBE0, HISS, with the search for lower states, in our DFT code, 13 runs (181 atoms): 38 to 56 s each on one H200.", "HSE06 relaxation and single point, in our DFT code, 4 runs (181 atoms): 22 to 31 s each on one H200.", "the whole cell's rough r²SCAN force constants, by finite differences, in our DFT code, 13 runs (181 atoms): 126 to 209 s each on one H200.", "r²SCAN saddle search and single point, in our DFT code, 8 runs (181 atoms): 13 to 21 s each on one H200.", "HSE06 saddle search and single point, in our DFT code, 9 runs (181 atoms): 29 to 46 s each on one H200.", "r²SCAN saddle search and single point, in our DFT code (181 atoms): 15 s on one H100.", "the molecule H₂ in each method, in our DFT code (2 atoms): 149 s on 8 vCPUs (AMD EPYC).", "r²SCAN relaxation and single point, in our DFT code, 2 runs (181 atoms): 223 to 678 s each on 8 vCPUs (AMD EPYC, Intel Xeon).", "single points in HSE06, DD-PBE0, HISS, with the search for lower states, in our DFT code, 5 runs (181 atoms): 39 to 53 s each on one H100.", "HSE06 relaxation and single point, in our DFT code, 2 runs (181 atoms): 24 to 26 s each on one H100.", "the whole cell's rough r²SCAN force constants, by finite differences, in our DFT code, 5 runs (181 atoms): 141 to 175 s each on one H100.", "r²SCAN saddle search and single point, in our DFT code, 3 runs (181 atoms): 260 to 745 s each on 8 vCPUs (AMD EPYC, Intel Xeon).", "HSE06 saddle search and single point, in our DFT code, 2 runs (181 atoms): 32 to 40 s each on one H100."]}